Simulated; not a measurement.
{"conductor": "Mo (bcc)", "boundary": "Σ11 (113)[1-10] symmetric tilt boundary", "disorientation_deg": 50.5, "guest": "Sn", "series": ["The resistance that guests add to the Σ11 (113)[1-10] symmetric tilt boundary of Mo (bcc)", "The resistance that Sn adds to conductors' grain boundaries"], "method": "Landauer transmission at zero bias between two semi-infinite perfect crystals, from plane-wave PAW DFT in our DFT code, in r²SCAN, PBEsol and LAK (the meta-GGA of Lebeda, Aschebrock and Kümmel), all on one structure. The junction's potential comes from a slab of 104 atoms, with about 15 Å or more of each crystal, k-points that span 38 Å or more, a Gaussian smearing of 0.1 eV and no search for lower electronic states. Each crystal's potential comes from a bulk run of its own. The plane waves fade out smoothly around 450 eV in r²SCAN, 300 eV in PBEsol and 570 eV in LAK. The conductance per area, G, is averaged over the electrons' energies at 300 K, with the atoms at rest, and is summed over 881 inequivalent k-points in r²SCAN, which the program refined. With G₁ and G₂ the perfect crystals' ballistic conductances, the specific resistance is 1/G − (1/G₁ + 1/G₂)/2, a formula that takes the arriving electrons' directions to be randomised. 1 fΩ m² is 10⁻¹⁵ Ω m². Those sizes and methods are of the cell with 3.04 guests per nm². The clean boundary has the same cutoffs, in its own repeat.", "structure_found_by": "The clean boundary is flat, ordered and at 0 K. 5,109 trials on interatomic potentials, ranked by the learned potential PET-MAD, proposed its forms. r²SCAN relaxed the best in a periodic bicrystal, whose boundaries are about 14 Å apart, and this is the lowest that ended soundly, or the simplest that ties with it. It was then set between two perfect crystals at r²SCAN's lattice, which were held at the offset of that bicrystal's grains, and r²SCAN relaxed the 19 Å between them again, in a slab with about 7 Å or more of each. At 1.01 guests per nm², a learned potential proposed the guest's sites, r²SCAN relaxed 7 of them, and the lowest sound one was taken. Each denser cell starts from that site in a smaller repeat, with no new search, so it needn't be the lowest form at its coverage, and whether it would form wasn't calculated. Every cell was relaxed as a bicrystal with guests at one of its two boundaries, whose grains could part and slide, and then between perfect crystals as the clean one was. The guests are an ordered array, and not a random one. The dilute guest had no moment over 0.1 μB, so no cell has spin.", "tests": "On 15 ordered grain boundaries in 11 conductors, 25 Å of each crystal in the slab changed the resistance by at most 0.5%. Relaxing a region about 10 Å thicker around each of those boundaries changed its resistance by at most 2%. As a second code, SIESTA with TBtrans repeated 200 of our smaller ordered boundaries in PBEsol, on the same structures and by the same formula. Of those, 95 had a guest, and 183 were drawn at random. It gave no result on 2 more. Our DFT code's whole resistance differed from SIESTA's by a median 1.3%, and by at most 20%. In seven null tests, in which the guest was the host's own atom in a shaken supercell, the resistance came within 1.5% of the clean boundary's, and our margin for a real change is twice that. Without the refined run, what the guests add in the main method moved by a median 0.2% of the clean boundary's resistance, and by at most 3%, in 51 cells of 19 cases. A null test at copper's coherent twin was then 3.6% off, so without that run the margin is 7% at a boundary that reflects under a tenth.", "lab_check": "We found no usable measurement of what a known amount of an impurity adds to a boundary's resistance. On elemental metals' clean boundaries this method missed its lab check, as in earlier studies, since real polycrystals resisted up to several times as much.", "the_dilute_site": {"about": "In r²SCAN, PBEsol and RPBE, on r²SCAN's structures, scaled to each method's lattice, at a fixed length and at 0 K. A negative energy favours the boundary over the guest's lowest site in the bulk. In 20 tests, twice the area moved such an energy by about 0.04 eV on average (3 to 6% of the mean size), and by 0.2 eV at most. The lab check above isn't of these energies.", "sort": "in place of Mo", "distance_from_the_boundary's_plane_A": 0.17, "segregation_energy_eV": {"r²SCAN": -1.29, "PBEsol": -1.27, "RPBE": -1.27}}, "by_coverage": [{"guests_per_nm2": 1.01, "guests'_spacing_along_their_rows_and_between_those_A": [10.0, 9.9], "doubts": ["Some of these results are doubtful; see the notes after them."], "results": {"r²SCAN": {"specific_resistance_fOhm_m2": 0.871, "conductance_per_fOhm_m2": 0.5913, "perfect_crystal's_ballistic_conductance_per_fOhm_m2": 1.22, "percent_of_channels_reflected": 51.5, "program's_estimate_of_the_k_sum's_error_in_the_conductance_percent": 0.9}, "PBEsol": {"specific_resistance_fOhm_m2": 0.834, "conductance_per_fOhm_m2": 0.6145, "perfect_crystal's_ballistic_conductance_per_fOhm_m2": 1.26, "percent_of_channels_reflected": 51.2, "program's_estimate_of_the_k_sum's_error_in_the_conductance_percent": 0.8}, "LAK": {"specific_resistance_fOhm_m2": 0.915, "conductance_per_fOhm_m2": 0.5662, "perfect_crystal's_ballistic_conductance_per_fOhm_m2": 1.18, "percent_of_channels_reflected": 51.8, "program's_estimate_of_the_k_sum's_error_in_the_conductance_percent": 0.9}}, "clean_boundary's_specific_resistance_fOhm_m2": {"r²SCAN": 0.858, "PBEsol": 0.817, "LAK": 0.91}, "added_resistance_fOhm_m2": {"r²SCAN": 0.013, "PBEsol": 0.017, "LAK": 0.005}, "added_as_percent_of_the_clean": {"r²SCAN": 2, "PBEsol": 2, "LAK": 1}, "agreement": "The change is within our margin of 3% in every method.", "in_r²SCAN": {"guest's_neighbours_within_1.25_times_its_shortest_bonds_A": {"Mo": [2.8, 3.03, 3.03, 3.07, 3.1, 3.17, 3.2, 3.2, 3.2, 3.2, 3.21, 3.27, 3.27, 3.29, 3.29]}, "widening_over_the_clean_boundary_A": 0.04, "grains'_slide_from_the_start_A": 0.07, "largest_change_in_a_distance_under_3.5_A_from_the_start_A": 0.11, "guest's_Bader_charge_e": -0.06}, "notes_on_the_results": {"doubts": ["In r²SCAN and PBEsol and LAK this cell or the clean one lacks the second, refined self-consistent run, so their difference is less sure.", "In the transmission's longer slab r²SCAN leaves a force of 0.15 eV/Å on a relaxed atom.", "An atom moved by 0.3 Å in the last relaxation, so this form differs from the bicrystal's."]}}, {"guests_per_nm2": 3.04, "guests'_spacing_along_their_rows_and_between_those_A": [4.5, 7.4], "doubts": ["Some of these results are doubtful; see the notes after them."], "results": {"r²SCAN": {"specific_resistance_fOhm_m2": 1.0, "conductance_per_fOhm_m2": 0.5494, "perfect_crystal's_ballistic_conductance_per_fOhm_m2": 1.22, "percent_of_channels_reflected": 54.9, "program's_estimate_of_the_k_sum's_error_in_the_conductance_percent": 0.7}, "PBEsol": {"specific_resistance_fOhm_m2": 0.951, "conductance_per_fOhm_m2": 0.5726, "perfect_crystal's_ballistic_conductance_per_fOhm_m2": 1.26, "percent_of_channels_reflected": 54.5, "program's_estimate_of_the_k_sum's_error_in_the_conductance_percent": 0.8}, "LAK": {"specific_resistance_fOhm_m2": 1.07, "conductance_per_fOhm_m2": 0.5204, "perfect_crystal's_ballistic_conductance_per_fOhm_m2": 1.18, "percent_of_channels_reflected": 55.7, "program's_estimate_of_the_k_sum's_error_in_the_conductance_percent": 0.8}}, "clean_boundary's_specific_resistance_fOhm_m2": {"r²SCAN": 0.858, "PBEsol": 0.817, "LAK": 0.91}, "added_resistance_fOhm_m2": {"r²SCAN": 0.142, "PBEsol": 0.135, "LAK": 0.161}, "added_as_percent_of_the_clean": {"r²SCAN": 17, "PBEsol": 17, "LAK": 18}, "agreement": "All 3 methods with a value have it raise the resistance, by 17% to 18%.", "in_r²SCAN": {"guest's_neighbours_within_1.25_times_its_shortest_bonds_A": {"Mo": [2.8, 3.01, 3.01, 3.09, 3.1, 3.2, 3.2, 3.24, 3.24, 3.24, 3.24, 3.27, 3.27, 3.27, 3.27]}, "widening_over_the_clean_boundary_A": 0.11, "grains'_slide_from_the_start_A": 0.1, "largest_change_in_a_distance_under_3.5_A_from_the_start_A": 0.1, "guest's_Bader_charge_e": -0.1}, "notes_on_the_results": {"doubts": ["In r²SCAN and PBEsol and LAK this cell or the clean one lacks the second, refined self-consistent run, so their difference is less sure.", "In the transmission's longer slab r²SCAN leaves a force of 0.16 eV/Å on a relaxed atom."]}}], "the_boundary": {"about": "In r²SCAN, for the clean boundary in the periodic bicrystal. A bond joins atoms within 3.8 Å. An atom is disturbed if its neighbours lie, as a root mean square, over a tenth of the shortest bond from their places in either grain.", "lattice_constants_A": [3.151, 3.151, 3.151], "energy_J_m2": 2.032, "excess_volume_A3_per_A2": 0.28, "repeat's_area_A2": 32.9, "the_boundary's_plane_is": "no mirror or glide plane", "disturbed_atoms_per_nm2": 27.3, "net_bonds_missing_per_nm2": 12.1, "shortest_distances_A": {"bicrystal": {"Mo–Mo": 2.47}, "bulk": {"Mo–Mo": 2.73}}}, "structure_at_3.04_guests_per_nm2": {"guest's_place_among_the_atoms_between_counted_from_0": 19, "repeat_in_the_plane_A": [[4.4559, 0.0, 0.0], [-2.2279, 7.3892, 0.0]], "lower_crystal": {"fills_the_heights_below_A": 3.886, "vectors_A": [[-4.4559, 0.0, 0.0], [-2.2279, -7.3892, 0.0], [0.0, -2.687, 0.475]], "atoms_A": [["Mo", 1.115, 3.751, 6.973]]}, "atoms_between_A": [["Mo", 1.115, 5.094, 4.112], ["Mo", 1.115, 2.402, 4.599], ["Mo", -1.113, 7.1, 5.068], ["Mo", -1.113, 4.414, 5.552], ["Mo", 3.343, 1.73, 6.008], ["Mo", 1.115, 6.428, 6.498], ["Mo", 1.115, 3.74, 6.973], ["Mo", 1.115, 1.058, 7.461], ["Mo", -1.113, 5.746, 7.922], ["Mo", 3.343, 3.078, 8.406], ["Mo", 3.343, 0.404, 8.85], ["Mo", 1.115, 5.068, 9.357], ["Mo", 1.115, 2.437, 9.827], ["Mo", -1.113, 7.069, 10.265], ["Mo", -1.113, 4.391, 10.864], ["Mo", 3.343, 1.757, 11.197], ["Mo", 1.115, 6.366, 11.586], ["Mo", 1.115, 3.722, 12.345], ["Mo", 1.115, 1.017, 12.5], ["Sn", -1.113, 5.613, 13.817], ["Mo", 3.343, 0.244, 13.817], ["Mo", 3.343, 2.814, 13.818], ["Mo", 1.115, 1.025, 15.133], ["Mo", 1.115, 3.727, 15.295], ["Mo", 1.115, 6.369, 16.049], ["Mo", 3.343, 1.759, 16.438], ["Mo", -1.113, 4.395, 16.774], ["Mo", -1.113, 7.073, 17.37], ["Mo", 1.115, 2.44, 17.805], ["Mo", 1.115, 5.07, 18.282], ["Mo", 3.343, 0.407, 18.784], ["Mo", 3.343, 3.081, 19.231], ["Mo", -1.113, 5.749, 19.714], ["Mo", 1.115, 1.058, 20.179], ["Mo", 1.115, 3.74, 20.655], ["Mo", 1.115, 6.427, 21.143], ["Mo", 3.343, 1.73, 21.627], ["Mo", -1.113, 4.416, 22.085], ["Mo", -1.113, 7.103, 22.568], ["Mo", 1.115, 2.404, 23.043]], "upper_crystal": {"fills_the_heights_above_A": 23.275, "vectors_A": [[4.4559, 0.0, 0.0], [2.2279, 7.3892, 0.0], [0.0, 2.687, 0.475]], "atoms_A": [["Mo", 1.115, 3.749, 20.662]]}}, "run_times": ["r²SCAN relaxation between two leads, in our DFT code (70 atoms): 14 s on one H200.", "r²SCAN relaxation of a bicrystal and its third vector, in our DFT code (168 atoms): 26 s on one H100.", "r²SCAN relaxation of a bicrystal and its third vector, in our DFT code (168 atoms): 177 s on 32 vCPUs (AMD EPYC).", "r²SCAN relaxation between two leads, in our DFT code, 2 runs (70 to 210 atoms): 14 to 39 s each on one H100.", "r²SCAN transmission in our DFT code, 2 runs (104 to 312 atoms): 114 to 860 s each on one H100.", "PBEsol transmission in our DFT code, 2 runs (104 to 312 atoms): 115 to 859 s each on one H100.", "LAK transmission in our DFT code, 2 runs (104 to 312 atoms): 155 to 962 s each on one H100.", "r²SCAN transmission in our DFT code (104 atoms): 1,622 s on 32 vCPUs (Intel Xeon).", "PBEsol transmission in our DFT code (104 atoms): 1,150 s on 32 vCPUs (AMD EPYC 9755).", "LAK transmission in our DFT code (104 atoms): 2,989 s on 32 vCPUs (Intel Xeon).", "r²SCAN relaxation of a bicrystal and its third vector, in our DFT code, 2 runs (56 atoms): 43 to 150 s each on 16 vCPUs (AMD EPYC, Intel Xeon 6975P-C)."]}